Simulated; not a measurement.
{"formula": "V4Al3", "space_group": "I4/mmm", "property": "electric field gradients and quadrupole couplings", "method": {"name": "r²SCAN", "program": "dft", "known_error": "In our tests on 74 crystals, 83 quadrupole couplings of various elements lay typically 10% from the measured ones, and within 25% four times in five, though small ones can be far off."}, "notes": ["The gradients are for atoms at rest. Vzz is the tensor's principal value of largest size. A coupling is the size of eQVzz/h, for the isotope's tabulated quadrupole moment Q (Stone, IAEA, INDC(NDS)-0833, 2021). A site's number counts its element's sites in the structure's order."], "caution": "Some of these results are doubtful; see the notes after them.", "structure": {"cell": {"a": 3.131, "c": 20.259}, "sites": [["V", "4e", 0, 0, 0.1346], ["V", "4e", 0, 0, 0.4208], ["Al", "2a", 0, 0, 0], ["Al", "4e", 0, 0, 0.2889]], "relaxed_in": "r²SCAN", "starting_structure": "a calculated one from the Alexandria database"}, "values": {"sites": {"V1": {"Vzz_1e21_V_per_m2": 2.98, "asymmetry": 0.0, "isotope": "51V", "quadrupole_coupling_size_MHz": 3.74, "highest_NQR_line_MHz": 0.802}, "V2": {"Vzz_1e21_V_per_m2": 2.43, "asymmetry": 0.0, "isotope": "51V", "quadrupole_coupling_size_MHz": 3.05, "highest_NQR_line_MHz": 0.653}, "Al1": {"Vzz_1e21_V_per_m2": -2.34, "asymmetry": 0.0, "Vzz_axis": "along c (towards a neighbouring V)", "isotope": "27Al", "quadrupole_coupling_size_MHz": 8.3, "highest_NQR_line_MHz": 2.49}, "Al2": {"Vzz_1e21_V_per_m2": -2.06, "asymmetry": 0.0, "Vzz_axis": "along c (towards a neighbouring V)", "isotope": "27Al", "quadrupole_coupling_size_MHz": 7.32, "highest_NQR_line_MHz": 2.19}}}, "ground_state": {"method": "r²SCAN", "program": "dft", "energy_above_hull_meV_per_atom": 93, "magnetic_order": "none"}, "notes_on_the_results": {"notes": ["By Löwdin's projections, Al1's p orbital along the axis of Vzz holds 0.94 electrons, and the two across it 0.82 each on average; Al2's p orbital along the axis of Vzz holds 0.89 electrons, and the two across it 0.74 each on average. These counts move charge from anions to cations, so they compare only between sites with like neighbours, and to about 0.03 electron. In our tests an imbalance of under 0.2 electron followed the gradient poorly.", "At V1 and V2, a coarser mesh of k-points may change the gradient by up to a quarter, or by 0.04 × 10²¹ V/m² where it is small."]}, "run_times": {"this_property": ["r²SCAN single point with electric field gradients (7 atoms, 4,096 k-points): 11 s on 16 vCPUs (AMD EPYC).", "r²SCAN single point with electric field gradients (7 atoms, 2,048 k-points): 15 s on 4 vCPUs (AMD EPYC).", "r²SCAN single point (7 atoms, 1,024 k-points): 11 s on 4 vCPUs (AMD EPYC).", "Together these used 4.7 vCPU-minutes."]}}